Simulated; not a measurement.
{"formula": "Y2Cu6Zn", "space_group": "P-3m1", "property": "relaxed structure and formation energy", "method": {"name": "r²SCAN", "program": "dft", "known_error": "On alloys and other crystals with few anions or none in our tests, it missed measured formation enthalpies by 0.05 eV per atom and volumes by 1.5% on average. Its competing phases and elements may have used any of our builds. Put on one zero, their energies agreed within 0.13 meV per atom in nine of ten, but about one magnetic run in fifty ended in another state."}, "notes": ["A learned potential took the relaxation's first steps, and DFT finished it. No distortion of lower symmetry was looked for, except any that an order of spins or orbitals brings, so the crystal may be unstable against one.", "The hull is built from a list of measured and predicted phases of these elements, in the same method. Most of those were relaxed by a learned potential and then loosely by DFT, which in a few left the potential's cell as it was.", "In our tests the cohesive energies of 22 transition metals missed by 0.4 eV per atom on average, and a compound carries its elements' errors in proportion.", "The states at the Fermi level are averaged over about 0.1 eV.", "The formation energy is relative to hcp Y (ferromagnetic in r²SCAN, unlike the real metal; the moments lower that metal by about 40 meV per Y atom), fcc Cu and hcp Zn.", "Our list of phases has no other structure of this formula, so none was compared."], "structure": {"cell": {"a": 5.401, "c": 5.615}, "sites": [["Y", "2d", "1/3", "2/3", 0.1554], ["Cu", "6i", 0.1787, 0.8213, 0.6597], ["Zn", "1a", 0, 0, 0]], "relaxed_in": "r²SCAN", "before_relaxation": {"source": "a calculated one from the Alexandria database", "space_group": "P-3m1", "cell": {"a": 5.486, "c": 5.613}, "sites": [["Y", "2d", "1/3", "2/3", 0.1541], ["Cu", "6i", 0.1795, 0.8205, 0.6611], ["Zn", "1a", 0, 0, 0]]}}, "values": {"formation_energy_eV_per_atom": -0.185, "energy_above_hull_meV_per_atom": 60, "cohesive_energy_eV_per_atom": 3.86, "band_gap_eV": 0.0, "states_at_fermi_level_per_eV_per_atom": 0.49, "unenhanced_sommerfeld_coefficient_mJ_per_K2_per_mol_of_atoms": 1.15, "density_g_per_cm3": 7.31, "volume_Å3_per_atom": 15.76, "magnetic_order": "none", "dimensions_of_bonding": 3, "is_polar": false, "nearest_neighbours_Å": {"Cu–Cu": 2.45, "Cu–Zn": 2.54, "Y–Cu": 2.9}, "neighbours": {"Y": "12 Cu (6 at 2.90, 3 at 3.14 and 3 at 3.18 Å), 3 Zn at 3.24 Å and 3 Y at 3.57 Å", "Cu": "6 Cu (2 at 2.45, 2 at 2.51 and 2 at 2.89 Å), 1 Zn at 2.54 Å and 4 Y (2 at 2.90, 1 at 3.14 and 1 at 3.18 Å)", "Zn": "6 Cu at 2.54 Å and 6 Y at 3.24 Å [icosahedron]"}, "lowest_mixture_of_other_formulas": [{"formula": "YCu5", "space_group": "P6/mmm", "share_of_atoms": 0.667, "formation_energy_eV_per_atom": -0.194, "structure_is_from": "the Materials Project"}, {"formula": "YCu2", "space_group": "Imma", "share_of_atoms": 0.167, "formation_energy_eV_per_atom": -0.244, "structure_is_from": "the Materials Project"}, {"formula": "YZn2", "space_group": "Imma", "share_of_atoms": 0.167, "formation_energy_eV_per_atom": -0.453, "structure_is_by_analogy": true}], "energy_above_that_mixture_meV_per_atom": 60}, "notes_on_the_results": {"notes": ["No lower state came from starting with parallel or opposed spins."]}, "run_times": {"relaxation_and_ground_state": ["The learned potential PET-MAD, first guess at the structure, which DFT may not use (9 atoms): 11 s on 4 vCPUs (AMD EPYC).", "r²SCAN single point, 8 runs (9 atoms): from 9 s (336 k-points, light settings) to 22 s (336 k-points, spin-polarised, light settings) on 4 vCPUs (AMD EPYC), summing to 2.0 min.", "r²SCAN single point, 4 runs (18 atoms, spin-polarised, light settings): from 16 s (192 k-points) to 25 s (168 k-points) on 16 vCPUs (AMD EPYC), summing to 80 s.", "r²SCAN relaxation (9 atoms, 336 k-points, 5 steps): 7 s on 16 vCPUs (AMD EPYC).", "r²SCAN single point with band energies (9 atoms, 448 k-points, bands at 162 k-points): 9 s on 16 vCPUs (AMD EPYC).", "Together these used 35 vCPU-minutes."]}}